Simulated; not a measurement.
{"formula": "Pd4Pt4Cu", "space_group": "I4/mmm", "property": "orbital make-up of the electronic states", "method": {"name": "r²SCAN, with Löwdin's projections of the states", "program": "our DFT code", "known_error": "In our tests on 61 crystals, our DFT code and VASP agreed within 0.05 eV on a centre and 1 point on a share nine times in ten, but another choice of orbitals often changes a share by 10 to 60% of itself, and typically moves a centre by 0.1 eV, or by 0.3 for an early metal's d and 0.7 for a metal's p."}, "notes": ["Our DFT code projects the states on free atoms' orbitals, made orthogonal by Löwdin's method, and our own script averages over energy, so counts and shares are approximate.", "A shell's centre is the mean energy of the middle 80% of its filled states, over all its element's atoms, and its marks are the means around their 10% and 90% points. Its count includes its share of the bonds, so a formally empty shell has one too.", "Energies are from the Fermi level, and states are counted down to −12 eV. A shell may have gaps between its marks, so its centre is a mean and needn't be a level. Weight in a distant band can pull a mark far out, and the centre too.", "Densities of states are of both spins, and are converged to about 5%, except beside narrow peaks and in dips. Those at the Fermi level are averaged over about 0.1 eV, so beside a steep edge they take in its tail.", "The rest of the states lies in shells that aren't named, such as most elements' outer s, or in no orbital, as between the atoms. Most metals' empty p shells aren't projected on, so their neighbours' counts and shares take in part of that weight.", "These states are calculated without spin–orbit coupling, which would split Pt 5d."], "structure": {"cell": {"a": 8.229, "c": 3.919}, "sites": [["Pd", "8i", 0.3288, 0, 0], ["Pt", "8h", 0.3369, 0.3369, 0], ["Cu", "2a", 0, 0, 0]], "relaxed_in": "r²SCAN", "starting_structure": "a calculated one from the Alexandria database"}, "values": {"filled_shells": {"Pd 4d": {"electrons_per_atom": 9.2, "centre_eV": -2.77, "lower_mark_eV": -5.2, "upper_mark_eV": -0.6}, "Pt 5d": {"electrons_per_atom": 9.0, "centre_eV": -3.13, "lower_mark_eV": -5.5, "upper_mark_eV": -0.4}, "Cu 3d": {"electrons_per_atom": 9.8, "centre_eV": -2.08, "lower_mark_eV": -3.9, "upper_mark_eV": -0.7}}, "states_at_the_fermi_level_per_eV_per_atom": 1.44, "mean_states_per_eV_per_atom_in_ranges_from_the_fermi_level": {"−1.5 to 0 eV": 1.6, "−0.3 to 0 eV": 1.84, "0 to 0.3 eV": 1.12, "0 to 1.5 eV": 0.48}, "shares_at_the_fermi_level_percent": {"Pt 5d": 53, "Pd 4d": 38, "Cu 3d": 4, "the rest": 5}, "states_at_the_fermi_level_per_eV_per_atom_of_its_element": {"Pd 4d": 1.23, "Pt 5d": 1.72, "Cu 3d": 0.49}}, "ground_state": {"method": "r²SCAN", "program": "our DFT code", "energy_above_hull_meV_per_atom": 26, "magnetic_order": "none"}, "notes_on_the_results": {"notes": ["Within 1.5 eV of the Fermi level the density of states, per eV and atom and averaged over about 0.1 eV, is highest (1.95) at −0.25 eV. Within 1.5 eV of the Fermi level it is lowest (0.25) at the upper end of that range."]}, "run_times": {"this_property": ["Our DFT code, r²SCAN single point with density of states (9 atoms, 10×10×10 k-mesh, 19×19×19 k-mesh for the density of states): 36 s on 16 vCPUs (AMD EPYC)."]}}